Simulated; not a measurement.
{"film": "amorphous InGaZnO₄", "defect": "one H in an oxygen vacancy", "method": "Plane-wave PAW DFT in VASP 6.6.1, with the potentials In_d, Ga_d_GW, Zn, O and H, at 450 eV, in a periodic amorphous cell of about 72 metal atoms, made self-consistent at the one k-point (¼, ¼, ¼). Each run begins with a rough one in PBEsol, which in a charged cell gives a BRMIX warning, as it starts from neutral atoms. Every run is a single point at a structure that r²SCAN relaxed in our DFT code, in a cell that a learned potential had quenched. A defect's structure is a minimum from a search about one site. It needn't be the lowest there, nor its charge the stable one. The cell has one defect for about 100 O, and a uniform background cancels any charge. Its O are matched to the perfect film's by the least movement, which also names any vacant site, and a distance from the defect is from the nearest of that site and its H. r²SCAN and LAK are meta-GGAs, and HSE06 is a screened hybrid. A shift is a core electron's binding energy, as XPS sees it, less its element's mean in the perfect cell. An initial-state shift has no hole, and is that of the depth of r²SCAN's 1s level, for the metals too. A shift with the hole comes from the cost in total energy of taking an electron from one atom's O 1s, In 3d, Ga 2p or Zn 2p shell and out of the cell, while the valence electrons relax, without spin, and the atoms and the other core electrons are held. That cost less the 1s level's depth is set against its mean over eight O, or two atoms of that metal, drawn at random from the perfect cell, and the difference is added to the initial-state shift. A defect's cell is aligned with the perfect one on the levels of the half of the atoms that lie furthest from the defect. The atoms described are any hydroxyl's O, the nearest metal to any H on metal and, where electrons are trapped, the nearby metal or pair of metals whose spheres gain most s electrons in r²SCAN. Beside an H, those must also match the metals that hold the electrons in our DFT code. If that leaves no O or no metal, the most changed one is added, which is that within 4 Å whose 1s level the defect moves most, up or down. In, Ga and Zn count as bonded to O within 2.65, 2.35 and 2.5 Å, and to H within 2.45, 2.2 and 2.25, and H to O within 1.3.", "film's_making": "The film is modelled by 8 cubic, periodic and stoichiometric cells of 168 atoms, with no surface and no hydrogen of their own. A learned potential cooled each from a melt, at 10 K/ps from 1,900 to 700 K, at no pressure. r²SCAN relaxed the cells to zero pressure, though a cube keeps a shear stress of about 1 GPa, and aged them: it put a vacancy (neutral, and +2) or a proton at each O, or a hydride beside each metal atom, relaxed, undid that and relaxed again, and kept any form that was over 0.04 eV lower with no O–O or metal–metal bond. A wider search can still find lower ones. A sputtered or ALD film isn't made so, and its structure may differ.", "known_errors": "An initial-state shift can have the wrong sign beside a defect: in our first 450 or so defects, r²SCAN's hole added 0.4 to 1.0 eV at a hydroxyl, and took 0.3 to 1.0 eV from a metal with trapped electrons, 0.2 ± 0.1 from a hydride's metal and 0.1 ± 0.2 from an O beside a vacancy. Beside a charged defect that was alone, with no free carriers, the shifts would be roughly 0.2 eV higher for each positive charge and lower for each negative one, which can be 100% of them, and that isn't added. The few drawn atoms leave the zero of the shifts with a hole unsure by about 0.04 eV, or 8% of a shift of 0.5 eV. In five defects' cells, a cutoff of 600 eV or four k-points moved r²SCAN's shifts by at most 0.01 eV, or 2% of their mean size. Between gases, such shifts were within about 5% of those of PySCF with all electrons, though each metal had only two or three gases. No larger cell was tried, and no second code has repeated a film.", "lab_check": "Against hydroxyls' measured O 1s shifts in eight crystalline hydroxides and oxyhydroxides, r²SCAN's were 14% (0.16 eV) off on average, mostly too small, which passes our bar of 25%. LAK's and HSE06's were 12% off. In amorphous InGaZnO₄, ZnGa₂O₄ and ZnAl₂O₄, seven separations of O 1s from a metal's line, less the same in that metal's own oxide, were 92% (0.23 eV) off in r²SCAN, which misses that bar, though the sources themselves scatter by 0.1 to 0.3 eV. The shifts of metal–metal bonds in GaSe and InSe had the right sign and were 33% too small, but are too few for a test. No shift at a vacancy or a hydride was checked.", "series": "XPS shifts: single H atoms in oxygen vacancies in amorphous InGaZnO₄", "cell": {"name": "cell 1, site 81", "atoms_with_no_defect": "In24 Ga24 Zn24 O96", "side_Å": 12.93, "film's_density_g/cm³": 5.84}, "charge": "−1", "hydrogen_is": "H on metal", "metals_about_the_vacant_site_in_the_perfect_film": "InGa2", "atoms_within_4_Å_of_the_defect_or_described_below,_by_their_numbers_in_this_cell,_xyz_in_Å": "the vacant site: -0.55 -2.21 0.56; H 167: 0.00 0.00 0.00; Ga 40: -1.22 -3.35 1.23; Ga 43: -0.61 0.10 1.41; Zn 61: 0.33 -2.56 -0.67; Zn 70: 1.24 -2.56 2.03; O 100: 1.44 1.03 -1.60; Ga 44: -0.02 2.20 -1.39; O 155: 2.11 -2.07 0.18; O 85: 0.47 -0.85 2.65; O 128: -3.04 -3.11 1.25; O 74: -2.34 -0.49 1.76; O 116: -0.03 -1.57 -2.29; O 102: -0.80 1.93 1.87; O 80: -2.67 -0.44 -0.92; O 136: -0.99 -3.30 3.18; In 0: 2.90 -0.07 -0.38; Ga 30: -3.46 -1.46 0.51; O 73: -1.25 -5.23 0.48; O 147: -1.77 2.44 -0.75; O 109: 0.47 -4.53 -1.40; O 91: 1.30 -4.51 1.88; Zn 67: 0.38 0.33 -3.21; Ga 26: -3.19 1.30 -1.15; O 154: 3.13 0.47 1.81; O 99: 0.92 3.54 -0.58; Zn 50: 1.05 -5.55 0.26; In 18: -2.06 -1.37 -2.78; O 135: -0.43 2.12 -3.17; In 22: -1.51 -5.19 -1.67; Zn 51: 1.94 0.26 3.34; In 17: -0.61 -1.66 4.45", "about_this_form": ["A wider search in r²SCAN has since found a lower form at this site and charge.", "Its H is bonded as at charge +1, and metals nearby trap the two further electrons. Except in Ga-rich films with no In, such forms nearly always lie over their site's form at +1 in HSE06, even with the Fermi level at the conduction edge."], "atoms": [{"line": "O 1s of atom 99", "is": "the most changed O within 4 Å", "neighbours_(and_how_many_O_each_metal_has)": "Ga at 1.83 Å (4 O), In at 2.18 Å (6 O), In at 2.21 Å (6 O)", "from_the_defect_Å": 3.71, "in_the_perfect_film": "Ga at 1.85 Å (5 O), In at 2.07 Å (6 O), In at 2.19 Å (6 O)", "moved_from_there_Å": 0.23, "initial-state_shift_in_r²SCAN_eV": -0.02, "of_which_the_change_from_the_perfect_film_eV": 0.56, "shift_with_the_hole_eV": {"r²SCAN": -0.12, "LAK": -0.08, "HSE06": -0.09}}, {"line": "Ga 2p of atom 43", "is": "the nearest metal to an H on metal", "neighbours": "O at 1.86, 1.90 and 1.90 Å; H at 1.54 Å; nearest metal Ga at 3.16 Å", "from_the_defect_Å": 1.54, "in_the_perfect_film": "O at 1.89, 1.89, 1.93, 2.06 and 2.07 Å; nearest metal Zn at 2.92 Å", "moved_from_there_Å": 0.41, "initial-state_shift_in_r²SCAN_eV": 0.3, "of_which_the_change_from_the_perfect_film_eV": 0.07, "shift_with_the_hole_eV": {"r²SCAN": 0.16, "LAK": 0.16, "HSE06": 0.14}}, {"line": "Ga 2p of atom 40", "is": "a metal with a share of the trapped electrons", "neighbours": "O at 1.84, 1.97 and 2.02 Å; nearest metal Zn at 2.58 Å", "from_the_defect_Å": 1.48, "in_the_perfect_film": "O at 1.80, 1.86, 1.87 and 1.92 Å; nearest metal Zn at 2.84 Å", "moved_from_there_Å": 0.44, "s_electrons_gained_in_r²SCAN": 0.13, "initial-state_shift_in_r²SCAN_eV": -0.03, "of_which_the_change_from_the_perfect_film_eV": -0.1, "shift_with_the_hole_eV": {"r²SCAN": -0.51, "LAK": -0.53, "HSE06": -0.55}}, {"line": "Zn 2p of atom 61", "is": "a metal with a share of the trapped electrons", "neighbours": "O at 1.94, 2.02 and 2.11 Å; nearest metal Ga at 2.58 Å", "from_the_defect_Å": 1.56, "in_the_perfect_film": "O at 1.94, 2.00, 2.02, 2.07 and 2.40 Å; nearest metal Zn at 2.90 Å", "moved_from_there_Å": 0.51, "s_electrons_gained_in_r²SCAN": 0.08, "initial-state_shift_in_r²SCAN_eV": 0.49, "of_which_the_change_from_the_perfect_film_eV": 0.65, "shift_with_the_hole_eV": {"r²SCAN": -0.15, "LAK": -0.2, "HSE06": -0.24}}], "other_atoms_within_4_Å": {"columns": "the atom (and its neighbours), its distance from the defect in Å, its initial-state shift in r²SCAN, and the change in that from the perfect film, in eV", "rows": ["Zn 70 (4 O) 2.34 0.65 0.27", "O 100 (In2GaZn, was InGa2) 2.39 -0.17 -0.09", "Ga 44 (4 O, was 5 O) 2.60 0.05 0.48", "O 155 (In2Zn2) 2.69 0.21 0.12", "O 85 (InGaZn2) 2.69 0.50 0.12", "O 128 (Ga2Zn) 2.74 -0.43 -0.12", "O 74 (Ga3) 2.76 0.25 0.17", "O 116 (In2Zn2) 2.78 -0.32 -0.40", "O 102 (In2GaZn, was In2Ga2) 2.80 0.42 0.43", "O 80 (InGa2) 2.86 0.40 -0.03", "O 136 (In2Ga) 2.87 -0.17 -0.36", "In 0 (6 O) 2.93 0.26 0.22", "Ga 30 (5 O) 3.01 0.04 -0.05", "O 73 (InGa2Zn, was InGa2) 3.10 0.29 -0.25", "O 147 (InGa2Zn, was Ga2Zn) 3.10 0.77 0.56", "O 109 (InGaZn2) 3.21 0.03 -0.14", "O 91 (InZn3) 3.23 -0.36 -0.14", "Zn 67 (5 O, was 4 O) 3.25 -0.22 -0.27", "Ga 26 (4 O) 3.63 0.42 0.27", "O 154 (In2GaZn) 3.65 0.06 0.10", "Zn 50 (5 O, was 4 O) 3.71 -0.05 -0.09", "In 18 (5 O) 3.72 0.08 -0.18", "O 135 (GaZn2, was InGaZn) 3.83 -0.53 0.20", "In 22 (5 O) 3.84 0.40 -0.11", "Zn 51 (4 O) 3.87 0.14 0.05", "In 17 (5 O) 3.93 0.08 -0.17"]}, "initial-state_shifts_in_r²SCAN_of_the_cell's_95_O": {"mean_change_from_the_perfect_film_of_the_16_within_4_Å_eV": 0.04, "greatest_eV": {"here": 0.77, "at_the_same_sites_in_the_perfect_film": 0.9}, "number_over_+0.8_eV": {"here": 0, "at_the_same_sites_in_the_perfect_film": 1}}, "rough_addition_to_the_shifts_beside_the_defect_if_it_were_alone,_with_no_background_or_free_carriers,_as_a_point_charge_in_the_film's_calculated_static_permittivity_eV": -0.2, "mean_seconds_for_one_hole_on_16_vCPUs,_with_the_last_two_starting_from_r²SCAN's_orbitals": {"the start in PBEsol": 230, "r²SCAN": 402, "LAK": 444, "HSE06": 2552}, "run_times": ["r²SCAN ground state, with core levels and field gradients, in VASP, 2 runs (168 atoms): 577 to 598 s each on 16 vCPUs (AMD EPYC, Intel Xeon).", "single points with a core hole in r²SCAN, then LAK, then HSE06, in VASP, 4 runs (168 atoms): 3,387 to 3,875 s each on 16 vCPUs (AMD EPYC, Intel Xeon).", "LAK ground state, with core levels and field gradients, in VASP (168 atoms): 865 s on 16 vCPUs (AMD EPYC).", "HSE06 ground state, with core levels and field gradients, in VASP (168 atoms): 3,040 s on 16 vCPUs (AMD EPYC)."]}